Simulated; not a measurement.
{"formula": "Li2ScNpSe4", "space_group": "P2/m", "property": "Bader charges", "method": {"name": "r²SCAN, with Bader's analysis of the density", "program": "our DFT code", "known_error": "In our tests on over 100 crystals, our DFT code's and VASP's mean charges of an element differed by 0.01 e in the median, and by about 0.3 e at most, in perchlorates, where our DFT code's match a calculation with all the electrons."}, "notes": ["A Bader charge is not an oxidation state: in a salt it's usually smaller, and in an alloy it also counts how the atoms share the space.", "Our own script averages the atoms' charges, and gives any maximum of the density on a bond between two like atoms of a non-metal or metalloid to those atoms.", "The values leave out spin–orbit coupling.", "The remaining notes are on the crystal's structure and ground state.", "A partly filled 5f shell has several states in r²SCAN, and a calculation can end in one that is up to 0.1 eV per atom above the lowest, with another gap and another ranking of the magnetic orders.", "The ground state's moments on neptunium are the spins alone, without the orbital moments that spin–orbit coupling brings. The real moments on neptunium, and their order, may be quite different, or they may vanish.", "r²SCAN puts the filled 5f levels of neptunium too high and the empty ones too low, so the real gap may be much wider than r²SCAN's.", "With spin–orbit coupling a gap in r²SCAN is usually too narrow, so it needn't be nearer the real one than the gap without.", "r²SCAN can choose the wrong magnetic order, or give one to a crystal that really has none."], "caution": "The crystal's structure or ground state is in some doubt; see the notes after the results.", "values": {"mean_charges_e": {"Li": 0.91, "Sc": 1.81, "Np": 1.77, "Se": -1.35}, "mean_basin_volumes_Å3": {"Li": 4.1, "Sc": 11.1, "Np": 21.2, "Se": 35.2}}, "structure": {"cell": {"a": 6.868, "b": 4.02, "c": 6.979, "beta": 109.71}, "sites": [["Li", "1a", 0, 0, 0], ["Li", "1f", 0, 0.5, 0.5], ["Sc", "1e", 0.5, 0.5, 0], ["Np", "1g", 0.5, 0, 0.5], ["Se", "2m", 0.2553, 0, 0.7672], ["Se", "2n", 0.2466, 0.5, 0.231]], "relaxed_in": "r²SCAN", "starting_structure": "a calculated one from the Alexandria database"}, "ground_state": {"method": "r²SCAN", "program": "our DFT code", "energy_above_hull_meV_per_atom": 28, "magnetic_order": "ferromagnetic", "kind_of_order_is_decided_in_this_method": false}, "notes_on_the_results": {"notes": ["The remaining notes are on the crystal's structure and ground state.", "The magnetic order is undecided, since the lowest states are too close to rank with confidence.", "The gap depends on the order: in r²SCAN and on the same k-points, another state, with opposed spins and no net moment, has a gap that is 0.15 eV wider."]}, "run_times": {"this_property": ["Our DFT code, r²SCAN single point with Bader charges (8 atoms, 240 k-points, spin-polarised): 59 s on 16 vCPUs (Intel Xeon)."]}}